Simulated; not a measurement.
{"formula": "C14H11O4Rb", "space_group": "C2/c", "property": "band gap", "method": {"name": "HSE06, without phonons or spin–orbit coupling, but for the values that name the coupling", "program": "dft"}, "notes": ["Coordinates of k are in the reciprocal axes of the conventional cell."], "values": {"band_gap_eV": 4.61, "gap_type": "direct", "valence_top_at": "zone-boundary point k = (1, 0, 0)", "conduction_bottom_at": "zone-boundary point k = (1, 0, 0)", "least_direct_gap_eV": 4.61, "band_gap_with_spin_orbit_eV": 4.61}, "structure": {"cell": {"a": 28.871, "b": 6.817, "c": 6.381, "beta": 99.91}, "sites": [["Rb", "4e", 0, 0.2192, 0.25], ["H", "4e", 0, 0.6537, 0.25], ["H", "8f", 0.1, 0.415, 0.4794], ["H", "8f", 0.1424, 0.0676, 0.0374], ["H", "8f", 0.182, 0.4255, 0.4159], ["H", "8f", 0.2254, 0.0814, 0.979], ["H", "8f", 0.2453, 0.2619, 0.6716], ["C", "8f", 0.0671, 0.2329, 0.8042], ["C", "8f", 0.1164, 0.2408, 0.7628], ["C", "8f", 0.1276, 0.3419, 0.588], ["C", "8f", 0.1517, 0.1456, 0.9027], ["C", "8f", 0.1738, 0.3479, 0.5531], ["C", "8f", 0.1979, 0.1536, 0.8691], ["C", "8f", 0.209, 0.2552, 0.6952], ["O", "8f", 0.0382, 0.3579, 0.6974], ["O", "8f", 0.0557, 0.1154, 0.934]], "relaxed_in": "r²SCAN+rVV10", "starting_structure": "a measured one from the Crystallography Open Database"}, "ground_state": {"method": "r²SCAN+rVV10", "program": "dft", "energy_above_hull_meV_per_atom": 145, "band_gap_eV": 3.85, "magnetic_order": "none"}, "notes_on_the_results": {"notes": ["The valence bands are as high at Γ, to within 0.01 eV.", "Spin–orbit coupling doesn't change the gap in r²SCAN on this structure, and so is taken not to change HSE06's.", "The remaining notes are on the crystal's structure and ground state.", "Its volume ends 6% smaller than in the measured structure from which it began. The calculation leaves out thermal and zero-point expansion."], "on_the_method": {"known_error": "In our tests on crystals other than halides to which it gave 4 to 6 eV, HSE06 missed 14 measured band gaps by 0.4 eV on average, nearly always too narrow, and 28 edges of absorption by as much, either way."}}, "run_times": {"this_property": ["HSE06 single point with band energies (60 atoms, 9 k-points, bands at 5 k-points): 28 s on 16 vCPUs (AMD EPYC).", "r²SCAN single point, 2 runs (60 atoms): 13 s (20 k-points) and 18 s (64 k-points) on 16 vCPUs (AMD EPYC).", "r²SCAN single point with band energies, 2 runs (60 atoms, 20 k-points): 12 s (bands at 10 k-points) and 15 s (bands at 33 k-points) on 16 vCPUs (AMD EPYC).", "r²SCAN+SOC single point with band energies (60 atoms, 20 k-points, with a search for the band edges over many further k-points): 28 s on 16 vCPUs (AMD EPYC).", "Together these used 30 vCPU-minutes.", "Of these, the runs added for a study of the band edges with spin–orbit coupling (methods run: r²SCAN, r²SCAN+SOC) used 23 vCPU-minutes.", "A calculation may also rest on runs that weren't added for it."]}}